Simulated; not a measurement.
{"formula": "ErBi2O4Cl", "space_group": "P4/mmm", "property": "Seebeck coefficient against doping and temperature", "of": {"carriers": "electrons"}, "method": {"name": "Boltzmann equation at a constant relaxation time, on HSE06's bands without spin–orbit coupling, as our own script fitted them to its levels and r²SCAN's", "program": "Our DFT code and BoltzTraP2 26.3.1", "known_error": "In our only tests with gaps over 1 eV in r²SCAN, on three oxides and TiCoSb, whose gaps reach 2.2 eV, it fell short of all 14 measured coefficients, typically by a third. Those tests were with spin–orbit coupling."}, "notes": ["BoltzTraP2 interpolated the bands from 192 k-points that symmetry leaves distinct, and misses further points near the edges by about 1 meV.", "Each mass is that of one parabolic band with as many electrons and the same conductivity or Seebeck coefficient.", "The values without an axis are for grains of all orientations side by side.", "While one sign of carrier conducts, the coefficient depends on how the relaxation time changes with energy, and not on its length. The second set of values has scattering in proportion to the density of states, which in doped crystals missed measurements by more, nearly always falling short, and sometimes had the wrong sign.", "The highest power factor is sought among the dopings of 10¹⁷ to 10²¹ per cm³ that give the coefficient the carriers' own sign, and leave the Fermi level within 0.5 eV of the gap.", "Doping only moves the Fermi level in the static crystal's bands, which is crude at 10²¹ per cm³. Phonon drag and polarons are left out, and whether the crystal can be so doped or so heated isn't calculated.", "The remaining notes are on the crystal's structure and ground state.", "Er is calculated as trivalent, with its 4f electrons held in the core, so their moment and levels are left out. Its PAW file is pslibrary's, regenerated with an added f projector that was set by agreement with VASP.", "The gap in r²SCAN is typically 20 to 30% too narrow, by our tests.", "With spin–orbit coupling a gap in r²SCAN is usually too narrow, so it needn't be nearer the real one than the gap without.", "The ground state's values with spin–orbit coupling are our DFT code's without it, plus the changes that VASP finds in r²SCAN, since our DFT code can't add it with our PAW files that hold 4f electrons in the core."], "caution": "Some of these results are doubtful; see the notes after them.", "values": {"net_doping_per_cm3": [1e+18, 1e+19, 1e+20, 1e+21], "seebeck_coefficient_microvolt_per_K": {"300 K": [-334, -152, -42, null], "600 K": [-424, -232, -81, null], "900 K": [-479, -284, -116, null]}, "seebeck_coefficient_with_scattering_by_density_of_states_microvolt_per_K": {"300 K": [-285, -114, -23, null], "600 K": [-374, -186, -48, null], "900 K": [-426, -233, -72, null]}, "seebeck_coefficient_by_axis_microvolt_per_K": {"a": {"300 K": [-334, -153, -43, null], "600 K": [-426, -234, -83, null], "900 K": [-481, -286, -119, null]}, "c": {"300 K": [-333, -151, -39, null], "600 K": [-421, -228, -74, null], "900 K": [-471, -276, -102, null]}}, "conductivity_over_relaxation_time_1e18_per_ohm_m_s": {"300 K": [0.099, 0.98, 8.9, null], "600 K": [0.096, 0.95, 8.8, null], "900 K": [0.093, 0.92, 8.6, null]}, "conductivity_over_relaxation_time_by_axis_1e18_per_ohm_m_s": {"a": {"300 K": [0.12, 1.2, 11, null], "600 K": [0.11, 1.1, 11, null], "900 K": [0.11, 1.1, 10, null]}, "c": {"300 K": [0.065, 0.64, 5.5, null], "600 K": [0.061, 0.6, 5.3, null], "900 K": [0.058, 0.57, 5.0, null]}}, "fermi_level_above_the_conduction_band_bottom_eV": {"300 K": [-0.03, 0.05, 0.25, null], "600 K": [-0.12, 0.01, 0.25, null], "900 K": [-0.24, -0.05, 0.23, null]}, "conductivity_mass_in_electron_masses": {"300 K": [0.28, 0.29, 0.32, null], "600 K": [0.29, 0.3, 0.32, null], "900 K": [0.3, 0.31, 0.33, null]}, "seebeck_mass_in_electron_masses": {"300 K": [0.29, 0.29, 0.3, null], "600 K": [0.29, 0.29, 0.31, null], "900 K": [0.3, 0.3, 0.31, null]}, "highest_power_factor_over_relaxation_time_1e10_W_per_m_K2_s": {"300 K": 2.3, "600 K": 6.4, "900 K": 12}, "doping_at_that_power_factor_per_cm3": {"300 K": 1e+19, "600 K": 4e+19, "900 K": 7e+19}, "seebeck_coefficient_at_that_power_factor_microvolt_per_K": {"300 K": -129, "600 K": -130, "900 K": -134}, "gap_of_these_bands_eV": 2.45}, "structure": {"cell": {"a": 3.84, "c": 8.956}, "sites": [["Er", "1a", 0, 0, 0], ["Bi", "2h", 0.5, 0.5, 0.2761], ["O", "4i", 0, 0.5, 0.1513], ["Cl", "1b", 0, 0, 0.5]], "relaxed_in": "r²SCAN", "starting_structure": "a measured one from the Crystallography Open Database"}, "ground_state": {"method": "r²SCAN", "program": "our DFT code", "energy_above_hull_meV_per_atom": 0, "magnetic_order_without_4f_moments": "none"}, "notes_on_the_results": {"notes": ["The bands are r²SCAN's, corrected by a fit to HSE06's own levels at 60 k-points. Near the edges the fit misses a point that is left out of it by about 2 meV, on average.", "The bands have a gap of 2.45 eV, against a gap of 1.92 eV in r²SCAN. The 4f electrons of Er are held in the core. That leaves out their moments, which would scatter the carriers, and their levels, which may lie in the gap and trap them.", "Within 0.3 eV of their bottom, the conduction bands have minima at Γ (one valley).", "These bands leave out spin–orbit coupling, which our DFT code can't give with the PAW files that we made to hold 4f in the core. It would change the coefficient wherever it splits or moves a band's edge. In VASP's r²SCAN, the bands have a gap of 1.74 eV with it, and a gap of 1.90 eV without.", "A null Seebeck coefficient at one doping is where the Fermi level would lie over 0.5 eV beyond the gap, which wasn't calculated.", "The remaining notes are on the crystal's structure and ground state.", "The ground state's band edges weren't searched for again with spin–orbit coupling, so its gap with that may be too wide."]}, "run_times": {"this_property": ["Our DFT code, r²SCAN single point with band energies, 4 runs (8 atoms, 72 k-points): from 8 s (bands at 12 k-points) to 17 s (bands at 156 k-points) on 4 vCPUs (AMD EPYC), summing to 46 s.", "Gaussian-process model of a hybrid's correction to the bands, 3 runs: 1 to 2 s each on 4 vCPUs (AMD EPYC), summing to 5 s.", "Our DFT code, HSE06 single point with band energies, 2 runs (8 atoms, 75 k-points, light settings): 73 s (bands at 20 k-points) and 2.5 min (bands at 28 k-points) on 16 vCPUs (AMD EPYC).", "BoltzTraP2, band interpolation and Boltzmann transport (8 atoms, 5 bands, 192 irreducible k-points): 5 s on 4 vCPUs (AMD EPYC).", "BoltzTraP2, band interpolation and search for valleys (8 atoms, 5 bands, 192 irreducible k-points): 3 s on 4 vCPUs (AMD EPYC).", "Together these used 64 vCPU-minutes."]}}